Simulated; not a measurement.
{"formula": "Mg3ZrRh3", "space_group": "Cmmm", "property": "optical response and colour of a metal", "method": {"name": "r²SCAN", "program": "dft", "known_error": "In our tests on 21 metals, its reflectance near 633 nm missed the measured one by 4 percentage points in the median, but by 19 to 28 in copper, TiN and AuAl₂, and in an earlier test by 38 in VN."}, "notes": ["The spectrum is that of independent particles, without local fields or spin–orbit coupling. The free electrons' damping isn't calculated, but taken as 0.1 eV. The transitions between bands are smeared by 0.1 eV, and their lifetimes, which would smooth peaks and dips, are left out.", "A reflectance is a flat surface's at normal incidence, and the colour is that of its mirror reflection in daylight. They and ε are means over polarisations. The film is free-standing and has that mean ε, and the sunlight is AM1.5G. The sphere is far smaller than the wavelength, and a value for a range is a mean over photon energy.", "The lowest plasmon is taken as the first energy at which ε₁ rises through zero with an ε₂ under 2, or under 5 if that zero is sharp. The strongest peak of energy loss can lie far higher. Over 8 eV ε₁ often grazes zero, so the plasmon can be many eV wide, and another zero could have counted. Its energy hasn't been tested against measurement."], "structure": {"cell": {"a": 8.809, "b": 8.988, "c": 6.219}, "sites": [["Mg", "4g", 0.2534, 0, 0], ["Mg", "4h", 0.2555, 0, 0.5], ["Mg", "4i", 0, 0.2505, 0], ["Zr", "4j", 0, 0.2358, 0.5], ["Rh", "4k", 0, 0, 0.246], ["Rh", "8m", 0.25, 0.25, 0.2483]], "relaxed_in": "r²SCAN", "starting_structure": "a calculated one from the Alexandria database"}, "values": {"unscreened_plasma_energy_of_free_electrons_eV": 3.75, "least_unscreened_plasma_energy_over_polarisations_eV": 3.43, "polarisation_of_plasmon_and_onset": "along b", "lowest_plasmon_eV": 12.71, "interband_onset_eV": null, "reflectance_percent": {"450 nm": 48, "550 nm": 51, "633 nm": 54, "650 nm": 55}, "permittivity_at_633_nm": {"ε1": -1.4, "ε2": 17}, "interband_ε2": {"0.5 eV": 60, "0.75 eV": 39, "1 eV": 24, "1.25 eV": 21, "1.5 eV": 20, "2 eV": 17, "3 eV": 13, "5 eV": 7.3}, "plasmonic_quality_−ε1/ε2_at_633_nm": 0.08, "colour_CIELAB": {"L*": 77, "a*": 2, "b*": 3, "C*": 3}, "sunlight_absorbed_by_an_opaque_piece_percent": 43, "daylight_through_a_10_nm_film_percent": 28, "width_of_hyperbolic_range_eV": 0.0, "absorption_of_a_small_sphere_in_water_um2_per_um3": {"400 to 700 nm": 17, "700 to 1350 nm": 6.3}, "mean_interband_ε2_from_800_to_2500_nm": 30}, "ground_state": {"method": "r²SCAN", "program": "dft", "energy_above_hull_meV_per_atom": 100, "magnetic_order": "none"}, "notes_on_the_results": {"notes": ["The free electrons' plasma energy is 3.75 eV (3.8 along a, 4.0 along b and 3.4 along c). The plasmon is given for light polarised along b, where the crystal conducts best. That polarisation's ε₁ first rises through zero at 3.29 eV, but with an ε₂ of 9.3 that is too damped to count as a plasmon. The lowest zero that is sharp, or has little loss, is the plasmon at 12.71 eV.", "For light polarised along b, the ε₂ of the transitions between bands is already over 1 at 0.3 eV, the lowest energy that is looked at, so no onset is given. A clear window, in which it stays under 1 just above the plasmon, is looked for only where the plasmon lies under 5 eV.", "At 633 nm, by axis, ε is −0.97 + 18i along a, −4.7 + 14i along b and 1.5 + 20i along c. Depending on the polarisation, it reflects 53% along a, 56% along b and 53% along c, a contrast of 3 points.", "The absorption of a small sphere of it in water has no strong, clear peak between 0.5 and 5 eV, but rises to 71 μm² per μm³ by 5 eV. The sphere's plasmon needs ε₁ near −3.5 and a small ε₂.", "From 1.15 eV to 2.09 eV, ε₁ is negative for one polarisation and positive for another, and that is the widest of several such stretches. But to count as hyperbolic it has to be larger in size than ε₂ in both, and no such range is 0.05 eV wide. Within that stretch it comes nearest at 1.49 eV, where ε is 2.9 + 20i along a, −3.2 + 19i along b and 3.6 + 23i along c."]}, "run_times": {"this_property": ["r²SCAN single point with independent-particle optics (14 atoms, 250 k-points, 207 bands, k·p interpolation between the k-points): 3.8 min on 4 vCPUs (Intel Xeon)."]}}